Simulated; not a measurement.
{"formula": "Na4Pm3SmS8", "space_group": "R-3m", "property": "refractive index and optical absorption", "method": {"name": "r²SCAN by independent particles, moved to HSE06's gap, without excitons, local fields, phonons or spin–orbit coupling", "program": "our DFT code", "known_error": "We have no test with 4f electrons held in the core, and in our tests on 54 other crystals with direct gaps over 1.2 eV, it missed the refractive index measured below the gap by 3% on average."}, "notes": ["The 4f electrons of Pm and Sm are held in the core, so every transition from or to them is missing, and the real crystal can absorb light below these onsets.", "The onsets share the error of HSE06's gap. In our tests on six semiconductors with 4f electrons in the core, HSE06's gap was narrower than the measured one, mostly an edge of absorption, by 0.35 eV on average and by up to 0.6.", "The remaining notes are on the crystal's structure and ground state.", "Pm and Sm are calculated as trivalent, with their 4f electrons held in the core, so those moments and levels are left out. Their PAW files are pslibrary's, regenerated with an added f projector that was set by agreement with VASP.", "Sm's empty 4f level may really lie below the conduction band, and narrow the gap.", "The gap in r²SCAN is usually too narrow, unless a real 4f level lies inside it."], "structure": {"cell": {"a": 8.169, "c": 19.919}, "sites": [["Na", "3a", 0, 0, 0], ["Na", "9e", 0.5, 0, 0], ["Pm", "9d", 0.5, 0, 0.5], ["Sm", "3b", 0, 0, 0.5], ["S", "6c", 0, 0, 0.2447], ["S", "18h", 0.1659, 0.8341, 0.5778]], "relaxed_in": "r²SCAN", "starting_structure": "a calculated one from the Alexandria database"}, "values": {"refractive_index_at_long_wavelengths": 2.24, "electronic_permittivity": 5.02, "refractive_index_at_589_nm": 2.36, "refractive_index_at_589_nm_by_polarisation": {"across c": 2.41, "along c": 2.26}, "birefringence_at_long_wavelengths": 0.123, "birefringence_at_589_nm": 0.153, "abbe_number": 14, "onset_of_direct_absorption_at_1_per_μm_eV": 3.71, "onset_above_band_gap_eV": 0.62, "onset_of_direct_absorption_at_10_per_μm_eV": 3.77, "direct_absorption_at_589_nm_per_μm": 0, "efficiency_of_an_ideal_solar_cell_0.5_μm_thick_by_direct_absorption_percent": 0.4}, "ground_state": {"method": "r²SCAN", "program": "our DFT code", "energy_above_hull_meV_per_atom": 0, "magnetic_order_without_4f_moments": "none"}, "notes_on_the_results": {"notes": ["Every transition is moved up by 0.54 eV, which makes the least direct gap 3.09 eV, as in HSE06. That is also its band gap. The calculated cell is nearly 4 copies of a smaller one, whose bands it folds together, so the least direct gap here may be an indirect gap of that smaller cell.", "The transition across r²SCAN's least direct gap, at Γ in this cell's folded zone, is forbidden or nearly so: its Kane energy 2|p|²/m is under 0.01 eV. The first transition at that point whose mean Kane energy is 1 eV or more lies 0.66 eV higher.", "Direct absorption that is under 1 per μm, but can still matter in a thick piece, begins at the least direct gap of 3.09 eV.", "The polarisations' onsets lie close together: their spread, from where one reaches 1 per μm to where all do, is 0.01 eV.", "Up to 10 eV, the mean ε₂, smoothed by 0.1 eV, has peaks of 8.2 at 4.4 eV, 10 at 7.0 eV and 9.0 at 7.5 eV.", "Sunlight (AM1.5G) offers 1.4 mA/cm² above the band gap of 3.09 eV, of which a film 500 nm thick on a mirror, with no reflection at its front, absorbs 0.2. With only the radiative loss of a perfect absorber with that gap, a film's efficiency would be 0.4%."]}, "run_times": {"this_property": ["Our DFT code, HSE06 single point with band energies (16 atoms, 3×3×3 k-mesh, bands at 3 k-points): 2.3 min on 16 vCPUs (Intel Xeon).", "Our DFT code, r²SCAN single point with independent-particle optics (16 atoms, 50 k-points, 155 bands, k·p interpolation between the k-points): 2.2 min on 4 vCPUs (Intel Xeon).", "Our DFT code, r²SCAN single point with independent-particle optics (16 atoms, 50 k-points, 1 k-point for the optics, 52 empty bands): 30 s on 4 vCPUs (Intel Xeon).", "Together these used 48 vCPU-minutes."]}}